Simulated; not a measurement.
{"material": "amorphous SiO₂/largely crystalline HfO₂ with an oxide layer of 50% Nb and 50% Tb", "family": "dipole layers between amorphous silica and largely crystalline hafnia", "design": {"dopant": "Nb", "codopant": "Tb", "share": 50}, "added_cations_1e14_per_cm2": {"Nb": 3.63, "Tb": 3.63}, "method": "Learned potentials made this structure. NEP89 quenched the two films, and PET-MAD relaxed them, and then, with every mass set to 25 u, melted the middle of the stack at 5000 K, held it at 3200 K for 4.5 ps, cooled it to 1400 K in 9 ps and then to 100 K, and relaxed it. r²SCAN in our DFT code at 500 eV (PAW, Γ point, dipole correction) then relaxed it for up to 12 steps, towards 0.12 eV/Å. Atoms tagged 0 stayed where the potentials put them, and those tagged 2 moved as one body. The undoped stacks' and crystalline oxides' values were calculated beforehand in our DFT code, with the same PAW files. A threshold shift is the vacuum step of a blank, which is the same stack with a layer of HfO₂, less this stack's. The learned potential is poor for open 4f shells, so it melted Y in place of Tb, and only the DFT relaxation tells the two apart. There Tb is trivalent, with its 4f electrons held in the core, so their levels are left out of the gap.", "check_against_measurements": "This method missed its check: for six elements, differences between mean shifts were 0.32 V off, where 0.25 was allowed and predicting no change gives 0.44. That supports a large change's direction, and not its size. The other quantities are unchecked. No measured shift was compared for Nb. No measured shift was compared for Tb.", "limits": "There is no silicon channel, gate metal or fixed charge, and the layer was put at the interface by hand. The potentials have no explicit long-range electrostatics. PET-MAD's energies favour large dipoles more than r²SCAN's do, so it probably exaggerates differences between layers. The slab's free faces can set its gap. The melt's height is fixed by an assumed volume for each oxide, which the added thickness mostly repeats.", "note": "This is one small glass. Its step scatters from glass to glass by 0.6 to 1.2 V, depending on the layer, so only the mean of many is a prediction. A state's shares are as our DFT code divides it among the atoms, and another division would give other shares.", "caution": "Some of these results are doubtful; see the notes after them.", "zero_of_the_shifts": "The blank only adds HfO₂ to HfO₂, which should shift nothing, yet its vacuum step lies 0.26 ± 0.05 V from that of the stack with no layer, for an unknown cause. So the zero of these shifts is unsure by about that much, and those from the blank were mostly more negative than the measured ones. This layer's mean shift is negative from the blank and positive from the stack with no layer, so the calculation doesn't show which way it moves a threshold.", "threshold_shift_of_all_cells_V": {"mean": -0.138, "standard_error": 0.072, "cells": 128, "mean_from_the_stack_with_no_layer": 0.127}, "r2SCAN": {"vacuum_step_hafnia_less_silica_eV": -1.256, "slab_gap_eV": 3.38, "highest_filled_state_shares": {"Si": 0.0, "O": 0.96, "Hf": 0.04, "Nb": 0.0, "Tb": 0.0}, "lowest_empty_state_shares": {"Si": 0.0, "O": 0.32, "Hf": 0.04, "Nb": 0.62, "Tb": 0.02}, "threshold_shift_V": -0.149, "largest_force_left_eV_per_angstrom": 0.118, "dopants": {"Nb": {"effective_coordination_number": 4.27, "oxygen_bond_angstrom": 1.899, "share_of_its_oxygens_on_Si": 0.11, "share_of_its_oxygens_on_Hf": 0.61}, "Tb": {"effective_coordination_number": 5.27, "oxygen_bond_angstrom": 2.27, "share_of_its_oxygens_on_Si": 0.36, "share_of_its_oxygens_on_Hf": 0.45}}, "Si_O_Si_bridges": 43, "oxygens_on_one_Si": 10, "O_O_bonds": 0}, "structure_from_the_learned_potentials": {"cell_angstrom": [10.5, 10.5, 29.0], "elements": "Si O Si O O Si Si O Si O O O O Si O Si O O O O Si O Si O O Si Si Si O O O O Si O O Si O O O Si O O O Si O Si O O O O O O O Si Si O O O O O O O Si Si Si O Si O O Si O O O Hf O O O Hf Hf O Hf O O O O O O O O O O Hf O O O Hf O O O Hf O O O O O Hf O O O Hf O Hf O Hf Hf O Hf O O O O O Hf Hf O Hf Hf O O O Hf O Hf Hf O O Hf O O O Hf O Hf Hf O Nb O Nb O Tb Tb Nb Tb O O O O O Tb O O Nb O O O O O O", "tags": "000011000110111111111010000111101010110101001101010011001110000000001100122111212212122122211111112122112221221221221211122211112212211221222111111111111111111111111111", "positions_angstrom": [[4.75, 7.036, 8.415], [2.42, 5.132, 5.669], [0.911, 1.338, 5.934], [9.968, 1.146, 5.165], [8.588, 0.721, 11.824], [7.452, 5.776, 9.094], [4.015, 5.354, 6.047], [6.361, 6.863, 8.625], [9.177, 10.267, 5.598], [10.25, 8.312, 9.542], [5.984, 0.025, 11.52], [8.077, 5.046, 7.768], [3.096, 5.81, 13.138], [4.502, 0.359, 10.938], [6.709, 4.846, 10.195], [9.039, 7.968, 10.53], [0.176, 4.143, 9.758], [7.881, 9.067, 14.208], [4.607, 0.812, 9.366], [2.202, 8.704, 9.167], [1.618, 4.667, 9.178], [4.184, 5.686, 7.656], [2.978, 8.173, 10.468], [8.884, 2.545, 7.88], [4.571, 6.675, 5.259], [6.017, 2.934, 6.022], [1.333, 4.062, 6.263], [7.434, 0.123, 10.789], [1.946, 7.386, 11.451], [7.125, 4.821, 13.054], [3.608, 9.476, 11.221], [9.097, 10.41, 7.238], [10.31, 3.882, 11.3], [2.568, 8.235, 5.278], [3.626, 1.349, 11.862], [8.727, 3.839, 6.907], [7.904, 9.12, 10.401], [7.154, 1.028, 9.448], [7.56, 3.459, 5.817], [7.826, 4.154, 14.385], [10.188, 4.301, 6.269], [5.927, 3.016, 11.694], [1.618, 2.688, 5.428], [0.97, 7.788, 8.631], [1.363, 6.243, 8.819], [10.165, 0.933, 11.27], [4.386, 8.223, 7.355], [0.677, 10.344, 11.809], [6.209, 0.022, 7.274], [9.907, 0.84, 9.675], [0.701, 8.116, 7.096], [10.209, 9.089, 5.078], [8.712, 3.762, 11.424], [1.605, 6.26, 12.587], [6.171, 10.5, 5.644], [0.667, 1.459, 7.534], [8.56, 6.535, 9.983], [2.774, 4.386, 10.242], [4.172, 7.237, 9.912], [5.818, 1.536, 5.182], [7.659, 10.104, 5.068], [1.819, 3.884, 7.784], [4.148, 8.184, 5.732], [5.887, 1.155, 8.384], [1.2, 8.951, 5.792], [4.926, 4.071, 5.629], [9.696, 1.158, 8.124], [5.078, 9.391, 5.143], [9.273, 4.711, 14.665], [7.12, 4.074, 11.58], [1.77, 10.483, 5.804], [5.759, 2.565, 7.593], [4.234, 3.602, 19.218], [4.3, 2.522, 23.508], [0.3, 9.526, 21.919], [3.034, 3.2, 13.852], [5.438, 5.871, 18.086], [5.354, 9.702, 19.818], [6.966, 7.772, 22.405], [6.788, 2.213, 18.009], [4.303, 6.021, 23.507], [3.157, 0.773, 23.93], [1.681, 0.717, 20.321], [5.599, 7.771, 23.877], [0.979, 9.352, 18.023], [0.302, 6.024, 21.919], [5.55, 9.525, 21.921], [9.542, 7.395, 15.615], [0.347, 4.272, 23.874], [8.076, 2.522, 22.116], [8.078, 6.023, 22.114], [0.522, 5.756, 19.55], [6.521, 7.901, 20.238], [3.704, 8.77, 19.19], [2.022, 2.328, 17.882], [3.87, 4.922, 17.699], [6.886, 4.32, 20.188], [4.363, 1.095, 19.813], [8.406, 4.272, 23.927], [7.018, 6.25, 19.288], [5.548, 2.524, 21.921], [3.158, 7.773, 23.929], [10.344, 4.362, 18.072], [9.086, 6.462, 19.321], [0.297, 2.521, 21.916], [9.552, 2.521, 23.504], [3.156, 4.273, 23.932], [8.917, 1.634, 16.586], [5.598, 4.271, 23.877], [9.555, 9.521, 23.508], [2.578, 6.042, 18.762], [9.551, 6.021, 23.504], [0.35, 0.773, 23.876], [6.285, 2.484, 16.107], [1.715, 4.273, 22.403], [2.828, 9.523, 22.117], [0.027, 2.52, 17.568], [5.551, 6.022, 21.92], [1.172, 7.828, 20.118], [5.256, 7.101, 15.054], [8.943, 9.28, 19.2], [8.409, 0.774, 23.932], [4.302, 9.523, 23.506], [6.965, 0.772, 22.406], [9.859, 1.167, 18.995], [0.264, 9.868, 19.833], [9.316, 7.92, 17.679], [6.939, 0.75, 20.201], [2.826, 2.523, 22.118], [2.829, 6.021, 22.117], [5.9, 2.569, 19.812], [5.598, 0.774, 23.878], [1.715, 0.772, 22.402], [8.441, 0.549, 14.908], [1.585, 4.096, 20.267], [8.077, 9.523, 22.123], [1.717, 7.772, 22.403], [2.784, 5.305, 15.937], [8.408, 7.77, 23.931], [0.349, 7.774, 23.875], [6.964, 4.272, 22.403], [7.477, 7.245, 17.482], [8.05, 0.433, 18.25], [2.668, 2.377, 19.752], [0.816, 3.144, 15.74], [2.317, 7.978, 18.258], [10.277, 10.015, 14.344], [3.495, 6.994, 14.778], [9.442, 7.817, 12.114], [3.871, 3.607, 11.88], [0.389, 5.46, 15.794], [9.614, 8.317, 13.974], [6.476, 8.685, 16.131], [7.754, 2.452, 14.34], [8.524, 9.666, 16.667], [0.901, 6.928, 13.918], [4.375, 3.05, 16.454], [3.155, 8.583, 13.951], [2.311, 10.435, 13.146], [6.239, 9.816, 18.057], [0.547, 6.819, 17.662], [2.653, 2.637, 15.5], [0.645, 5.016, 12.153], [6.816, 4.319, 15.663], [0.286, 2.38, 11.753], [2.567, 0.873, 15.155], [3.066, 7.846, 16.567], [6.505, 0.518, 15.537]]}, "structure_after_r2SCAN": {"cell_angstrom": [10.5, 10.5, 29.0], "elements": "Si O Si O O Si Si O Si O O O O Si O Si O O O O Si O Si O O Si Si Si O O O O Si O O Si O O O Si O O O Si O Si O O O O O O O Si Si O O O O O O O Si Si Si O Si O O Si O O O Hf O O O Hf Hf O Hf O O O O O O O O O O Hf O O O Hf O O O Hf O O O O O Hf O O O Hf O Hf O Hf Hf O Hf O O O O O Hf Hf O Hf Hf O O O Hf O Hf Hf O O Hf O O O Hf O Hf Hf O Nb O Nb O Tb Tb Nb Tb O O O O O Tb O O Nb O O O O O O", "tags": "000011000110111111111010000111101010110101001101010011001110000000001100122111212212122122211111112122112221221221221211122211112212211221222111111111111111111111111111", "positions_angstrom": [[4.75, 7.036, 8.415], [2.42, 5.132, 5.669], [0.911, 1.338, 5.934], [9.968, 1.146, 5.165], [8.534, 0.698, 11.829], [7.43, 5.759, 9.069], [4.015, 5.354, 6.047], [6.361, 6.863, 8.625], [9.177, 10.267, 5.598], [10.216, 8.305, 9.498], [5.939, 0.004, 11.494], [8.077, 5.046, 7.768], [2.972, 5.772, 13.039], [4.47, 0.352, 10.884], [6.647, 4.773, 10.073], [8.99, 7.968, 10.468], [0.118, 4.105, 9.723], [7.747, 9.149, 14.007], [4.592, 0.769, 9.312], [2.193, 8.714, 9.142], [1.56, 4.66, 9.17], [4.184, 5.686, 7.656], [2.955, 8.182, 10.452], [8.884, 2.545, 7.88], [4.571, 6.675, 5.259], [6.017, 2.934, 6.022], [1.333, 4.062, 6.263], [7.387, 0.112, 10.768], [1.878, 7.376, 11.36], [6.921, 4.885, 12.866], [3.571, 9.488, 11.195], [9.097, 10.41, 7.238], [10.218, 3.866, 11.262], [2.568, 8.235, 5.278], [3.594, 1.379, 11.756], [8.727, 3.839, 6.907], [7.863, 9.125, 10.336], [7.141, 1.051, 9.452], [7.56, 3.459, 5.817], [7.629, 4.249, 14.21], [10.188, 4.301, 6.269], [5.863, 2.937, 11.588], [1.618, 2.688, 5.428], [0.97, 7.788, 8.631], [1.314, 6.232, 8.807], [10.114, 0.922, 11.27], [4.386, 8.223, 7.355], [0.619, 10.328, 11.818], [6.209, 0.022, 7.274], [9.878, 0.832, 9.678], [0.701, 8.116, 7.096], [10.209, 9.089, 5.078], [8.622, 3.723, 11.38], [1.493, 6.269, 12.493], [6.171, 10.5, 5.644], [0.667, 1.459, 7.534], [8.517, 6.508, 9.991], [2.698, 4.4, 10.25], [4.157, 7.246, 9.906], [5.818, 1.536, 5.182], [7.659, 10.104, 5.068], [1.819, 3.884, 7.784], [4.148, 8.184, 5.732], [5.887, 1.155, 8.384], [1.2, 8.951, 5.792], [4.926, 4.071, 5.629], [9.696, 1.158, 8.124], [5.078, 9.391, 5.143], [9.064, 4.832, 14.478], [7.022, 4.023, 11.464], [1.77, 10.483, 5.804], [5.759, 2.565, 7.593], [3.983, 3.738, 19.033], [4.006, 2.674, 23.283], [0.006, 9.678, 21.695], [2.793, 2.971, 13.722], [5.198, 6.018, 17.895], [5.091, 9.837, 19.593], [6.672, 7.924, 22.18], [6.531, 2.319, 17.808], [4.009, 6.172, 23.282], [2.863, 0.924, 23.705], [1.408, 0.862, 20.095], [5.305, 7.922, 23.652], [0.683, 9.439, 17.803], [0.008, 6.176, 21.694], [5.257, 9.676, 21.696], [9.391, 7.504, 15.45], [0.054, 4.424, 23.649], [7.782, 2.674, 21.891], [7.785, 6.174, 21.889], [0.274, 5.891, 19.353], [6.258, 8.048, 20.01], [3.43, 8.93, 18.979], [1.764, 2.472, 17.691], [3.644, 5.052, 17.526], [6.626, 4.457, 19.965], [4.105, 1.232, 19.594], [8.113, 4.424, 23.702], [6.782, 6.395, 19.083], [5.254, 2.675, 21.696], [2.865, 7.925, 23.704], [10.091, 4.484, 17.85], [8.849, 6.588, 19.124], [0.003, 2.673, 21.692], [9.258, 2.673, 23.279], [2.862, 4.425, 23.707], [8.624, 1.769, 16.387], [5.304, 4.423, 23.652], [9.261, 9.673, 23.283], [2.35, 6.177, 18.577], [9.258, 6.173, 23.28], [0.056, 0.925, 23.652], [6.074, 2.564, 15.905], [1.421, 4.424, 22.179], [2.535, 9.675, 21.892], [-0.255, 2.643, 17.357], [5.257, 6.174, 21.695], [0.916, 7.971, 19.919], [5.068, 7.113, 14.913], [8.681, 9.404, 19.01], [8.115, 0.926, 23.707], [4.008, 9.674, 23.281], [6.671, 0.924, 22.181], [9.599, 1.287, 18.778], [-0.0, 10.005, 19.616], [9.094, 8.053, 17.492], [6.671, 0.88, 19.987], [2.532, 2.675, 21.894], [2.536, 6.173, 21.892], [5.65, 2.705, 19.596], [5.305, 0.926, 23.654], [1.421, 0.923, 22.177], [8.242, 0.658, 14.68], [1.325, 4.234, 20.048], [7.783, 9.674, 21.899], [1.423, 7.924, 22.178], [2.568, 5.358, 15.771], [8.114, 7.921, 23.706], [0.056, 7.925, 23.651], [6.671, 4.424, 22.178], [7.258, 7.374, 17.278], [7.787, 0.538, 18.045], [2.423, 2.51, 19.562], [0.573, 3.182, 15.542], [2.063, 8.096, 18.053], [10.1, 10.168, 14.288], [3.313, 7.058, 14.625], [9.397, 7.845, 12.041], [3.821, 3.642, 11.88], [0.205, 5.54, 15.634], [9.507, 8.459, 13.852], [6.26, 8.796, 15.894], [7.572, 2.561, 14.13], [8.299, 9.782, 16.474], [0.838, 6.986, 13.82], [4.165, 3.133, 16.294], [3.045, 8.668, 13.799], [2.286, 10.625, 13.127], [5.982, 9.934, 17.827], [0.319, 6.926, 17.487], [2.416, 2.618, 15.459], [0.505, 5.04, 12.097], [6.6, 4.401, 15.473], [0.209, 2.376, 11.754], [2.354, 0.831, 15.276], [2.826, 7.923, 16.375], [6.286, 0.614, 15.29]]}, "notes_on_the_results": {"known_limit": "Where our DFT code holds a lanthanide's 4f shell in the core, it uses pslibrary's PAW files with an added f projector. That projector was set by agreement with VASP, so a repeat in VASP isn't wholly independent. "}, "run_times": ["melt and quench of 2 cells with the learned potential PET-MAD, 64 runs (168 atoms): 2,110 to 5,756 s each on 4 vCPUs (AMD EPYC, Intel Xeon).", "r²SCAN relaxation in our DFT code, 128 runs (168 atoms): 141 to 1,227 s each on 16 vCPUs (AMD EPYC, Intel Xeon).", "HSE06 single point in our DFT code, 4 runs (168 atoms): 643 to 1,823 s each on 16 vCPUs (AMD EPYC, Intel Xeon)."]}